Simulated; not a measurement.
{"formula": "Ca2Pt", "space_group": "Fm-3m", "property": "Bader charges", "method": {"name": "r²SCAN, with Bader's analysis of the density", "program": "our DFT code", "known_error": "In our tests on over 100 crystals, our DFT code's and VASP's mean charges of an element differed by 0.01 e in the median, and by about 0.3 e at most, in perchlorates, where our DFT code's match a calculation with all the electrons."}, "notes": ["A Bader charge is not an oxidation state: in a salt it's usually smaller, and in an alloy it also counts how the atoms share the space.", "Our own script averages the atoms' charges, and gives any maximum of the density on a bond between two like atoms of a non-metal or metalloid to those atoms.", "Electrons between the atoms, as in an electride, count as an atom's unless the density has a maximum there.", "The values leave out spin–orbit coupling."], "structure": {"cell": {"a": 6.937}, "sites": [["Ca", "8c", 0.25, 0.25, 0.25], ["Pt", "4a", 0, 0, 0]], "relaxed_in": "r²SCAN", "starting_structure": "a calculated one from the Alexandria database"}, "values": {"mean_charges_e": {"Ca": 1.27, "Pt": -2.55}, "mean_basin_volumes_Å3": {"Ca": 16.4, "Pt": 50.6}}, "ground_state": {"method": "r²SCAN", "program": "our DFT code", "energy_above_hull_meV_per_atom": 13, "magnetic_order": "none"}, "run_times": {"this_property": ["Our DFT code, r²SCAN single point with Bader charges (3 atoms, 14×14×14 k-mesh): 7 s on 4 vCPUs (AMD EPYC)."]}}